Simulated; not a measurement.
{"formula": "Ag5In3", "space_group": "C2/c", "property": "plasma frequency and Fermi velocity", "method": {"name": "r²SCAN", "program": "The DFT code and BoltzTraP2 26.3.1", "known_error": "In our tests on 28 metals, its plasma frequencies missed the measured ones by 13% in the median and were mostly too high, most of all in the magnets Fe and FeSn, at 1.7 and 2.6 times the measured."}, "notes": ["BoltzTraP2 interpolated the bands from 8465 irreducible k-points. The sums over the Fermi surface are at 300 K, without spin–orbit coupling. The plasma frequency is Drude's, unscreened. All electrons are taken to have one mean free path λ, which isn't calculated. Correlations that make electrons heavier are left out."], "caution": "Some of these results are doubtful; see the notes after them.", "structure": {"cell": {"a": 11.271, "b": 10.531, "c": 5.74, "beta": 115.01}, "sites": [["Ag", "4e", 0, 0.0374, 0.25], ["Ag", "8f", 0.124, 0.2883, 0.4988], ["Ag", "8f", 0.2494, 0.046, 0.7444], ["In", "4e", 0, 0.5394, 0.25], ["In", "8f", 0.1293, 0.197, 0.0222]], "relaxed_in": "r²SCAN", "starting_structure": "a calculated one from the Alexandria database"}, "values": {"plasma_frequency_eV": 6.25, "rms_fermi_velocity_1e5_m_per_s": 10.7, "resistivity_times_mean_free_path_1e-16_ohm_m2": 14.3, "lowest_plasma_frequency_eV": 5.97, "highest_plasma_frequency_eV": 6.51, "resistivity_times_mean_free_path_along_best_axis_1e-16_ohm_m2": 13.4, "resistivity_times_mean_free_path_along_worst_axis_1e-16_ohm_m2": 15.1}, "ground_state": {"method": "r²SCAN", "program": "dft", "energy_above_hull_meV_per_atom": 22, "magnetic_order": "none"}, "notes_on_the_results": {"notes": ["The plasma frequency is 6.51 eV at 22° from [10−1], 6.27 at 17° from [101] and 5.97 along b, with a root mean square of 6.25. On their own k-mesh, these sums have 0.25 states per eV and atom at the Fermi level.", "The resistivity times λ is 13.4 × 10⁻¹⁶ Ω m² at 12° from c, 14.4 at 12° from the normal to the bc plane and 15.1 along b, with a harmonic mean of 14.3.", "These figures aren't quite converged: between the two densest k-meshes that were used, the lowest, the middle and the highest plasma frequency differ by 0.25, 0.27 and 0.17 eV, and their root mean square by 4%.", "The remaining notes are on the crystal's structure and ground state.", "The crystal's relaxation began in space group P-1 with 16 atoms in the primitive cell, and ended within 0.03 Å of the higher symmetry of space group C2/c."]}, "run_times": {"this_property": ["r²SCAN single point with band energies, 23 runs (16 atoms, 175 k-points): from 40 s (bands at 521 k-points) to 2.5 min (bands at 770 k-points) on 16 vCPUs, summing to 35 min.", "BoltzTraP2, band interpolation and Boltzmann transport, 4 runs (16 atoms, 6 bands): from 8 s (141 irreducible k-points) to 57 s (2,946 irreducible k-points) on 4 vCPUs (AMD EPYC), summing to 87 s.", "BoltzTraP2, band interpolation and Boltzmann transport (16 atoms, 6 bands, 8,465 irreducible k-points): 2.5 min on 32 vCPUs (Intel Xeon).", "Together these used 11 vCPU-hours."]}}